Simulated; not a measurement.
{"formula": "Ba3B6O11(OH)2", "space_group": "Pc", "property": "band gap under pressure", "method": {"name": "r²SCAN, from cells of slightly less and more volume with the shape and atoms relaxed, at 0 K", "program": "dft", "known_error": "In our tests of r²SCAN on nine mostly stiff crystals without moments, the gap's dE/d ln V was on average 1.0 eV from the measured one and its dE/dP 7 meV per GPa, though a soft crystal's error per GPa can be many times that."}, "notes": ["The remaining notes are on the crystal's structure and ground state.", "The gap in r²SCAN is typically 20 to 30% too narrow, by our tests."], "values": {"gap_slope_with_pressure_meV_per_GPa": 64.2, "gap_slope_with_log_volume_eV": -5.0, "least_direct_gap_slope_with_log_volume_eV": -5.0, "hydrostatic_bulk_modulus_GPa": 77.8}, "structure": {"cell": {"a": 6.97, "b": 7.031, "c": 11.327, "beta": 90.2}, "sites": [["Ba", "2a", 0, 0.1451, 0], ["Ba", "2a", 0.2991, 0.2489, 0.673], ["Ba", "2a", 0.6217, 0.2318, 0.2899], ["H", "2a", 0.6217, 0.0653, 0.5855], ["H", "2a", 0.8641, 0.3762, 0.8223], ["B", "2a", 0.1699, 0.2573, 0.2894], ["B", "2a", 0.3118, 0.4958, 0.9304], ["B", "2a", 0.4893, 0.185, 0.9715], ["B", "2a", 0.6519, 0.4942, 0.0293], ["B", "2a", 0.8049, 0.2598, 0.6633], ["B", "2a", 0.9773, 0.3542, 0.4713], ["O", "2a", 0.0181, 0.2283, 0.3667], ["O", "2a", 0.1398, 0.4782, 0.5], ["O", "2a", 0.2106, 0.1375, 0.2011], ["O", "2a", 0.2852, 0.4189, 0.3098], ["O", "2a", 0.346, 0.2884, 0.9129], ["O", "2a", 0.4758, 0.4167, 0.4868], ["O", "2a", 0.494, 0.0041, 0.4645], ["O", "2a", 0.6261, 0.2838, 0.0374], ["O", "2a", 0.6713, 0.0932, 0.6664], ["O", "2a", 0.702, 0.4391, 0.6474], ["O", "2a", 0.8082, 0.4692, 0.4442], ["O", "2a", 0.9079, 0.2651, 0.7778], ["O", "2a", 0.9426, 0.2223, 0.5685]], "relaxed_in": "r²SCAN", "starting_structure": "a measured one from the Crystallography Open Database"}, "ground_state": {"method": "r²SCAN", "program": "dft", "energy_above_hull_meV_per_atom": 0, "band_gap_eV": 5.46, "magnetic_order": "none"}, "notes_on_the_results": {"notes": ["With 2% less and more volume (steps of 0.02 in ln V), and the shape and atoms relaxed, the pressure changes by +1.67 and −1.45 GPa, which is a bulk modulus of 77.8 GPa. Each 1% of volume changes a by 0.18%, b by 0.34% and c by 0.49%, and the angles too.", "The r²SCAN gap changes by +98 meV when squeezed and by −102 meV when stretched, so dE/d ln V is −5.00 eV and dE/dP is 64.2 meV per GPa.", "The gap stays direct, so the least direct gap has nearly the same slope."]}, "run_times": {"this_property": ["r²SCAN relaxation in a fixed cell, 9 runs (48 atoms, 72 k-points): from 71 s (4 steps) to 1.8 min (6 steps) on 16 vCPUs (AMD EPYC), summing to 13 min.", "r²SCAN single point with band energies, 3 runs (48 atoms, 18 k-points, bands at 38 k-points): 27 to 31 s each on 16 vCPUs (AMD EPYC), summing to 87 s.", "Together these used 3.9 vCPU-hours."]}}